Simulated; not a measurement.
{"formula": "Na3CaPu2S6", "space_group": "C2/m", "property": "relaxed structure and formation energy", "method": {"name": "r²SCAN", "program": "dft", "known_error": "On compounds of Pa to Cm in our tests, with or without rVV10, it missed over 50 measured formation enthalpies by 0.07 to 0.08 eV per atom and 147 volumes by 2.2% on average."}, "notes": ["A learned potential took the relaxation's first steps, and DFT finished it. No distortion of lower symmetry was looked for, except any that an order of spins or orbitals brings, so the crystal may be unstable against one.", "The values with spin–orbit coupling rest on a further run, with no atom moved and the spins started along c. All the others leave it out. With Pa to Cm we haven't tested the coupling's effect on the formation energy against measurement, and it can differ much between functionals and between programs.", "The hull is built from a list of measured and predicted phases of these elements, in the same method. Most of those were relaxed by a learned potential and then loosely by DFT, which in a few left the potential's cell as it was.", "In our tests the cohesive energies of Th to Cm missed by up to 1 eV per atom.", "The density takes Pu's mass number as 244.", "The states at the Fermi level are averaged over about 0.1 eV.", "A label such as Na1 counts that element's sites, in the structure's order.", "The formation energy is relative to bcc Na, fcc Ca, distorted δ-Pu (not its usual form, antiferromagnetic in r²SCAN, unlike the real metal) and orthorhombic S₈.", "Our list of phases has no other structure of this formula, so none was compared.", "A partly filled 5f shell has several states in r²SCAN, and a calculation can end in one that is up to 0.1 eV per atom above the lowest, with another gap and another ranking of the magnetic orders.", "The moments on plutonium are the spins alone, without the orbital moment, which opposes the spin and is usually as large or larger. The real moments on plutonium, and their order, may be quite different, or they may vanish. With five 5f electrons plutonium's real moment is about 1 μB at most, and with six it is zero, so a larger spin here doesn't mean a larger real moment.", "Plutonium has no stable isotope, so this crystal is radioactive.", "r²SCAN can give a metal moments that are too large, or that the real one lacks, and can choose the wrong order."], "caution": "Some of these results are doubtful; see the notes after them.", "structure": {"cell": {"a": 7.051, "b": 12.06, "c": 6.975, "beta": 109.24}, "sites": [["Na", "2a", 0, 0, 0], ["Na", "4g", 0, 0.3354, 0], ["Ca", "2d", 0, 0.5, 0.5], ["Pu", "4h", 0, 0.1664, 0.5], ["S", "4i", 0.2365, 0, 0.7324], ["S", "8j", 0.2489, 0.3278, 0.728]], "relaxed_in": "r²SCAN", "before_relaxation": {"source": "a calculated one from the Alexandria database", "space_group": "C2/m", "cell": {"a": 6.984, "b": 12.097, "c": 7.018, "beta": 109.45}, "sites": [["Na", "2a", 0, 0, 0], ["Na", "4g", 0, 0.3351, 0], ["Ca", "2d", 0, 0.5, 0.5], ["Pu", "4h", 0, 0.1668, 0.5], ["S", "4i", 0.2301, 0, 0.7275], ["S", "8j", 0.2484, 0.327, 0.7253]]}}, "values": {"formation_energy_eV_per_atom": -1.916, "energy_above_hull_meV_per_atom": 0, "cohesive_energy_eV_per_atom": 4.38, "band_gap_eV": 0.0, "states_at_fermi_level_per_eV_per_atom": 0.5, "unenhanced_sommerfeld_coefficient_mJ_per_K2_per_mol_of_atoms": 1.18, "density_g_per_cm3": 4.68, "volume_Å3_per_atom": 23.33, "magnetic_order": "ferromagnetic", "kind_of_order_is_decided_in_this_method": false, "net_moment_μB_per_formula_unit": 9.0, "formation_energy_with_spin_orbit_eV_per_atom": -1.92, "band_gap_with_spin_orbit_eV": 0.0, "states_at_fermi_level_with_spin_orbit_per_eV_per_atom": 0.53, "dimensions_of_bonding": 3, "is_polar": false, "nearest_neighbours_Å": {"Pu–S": 2.74, "Ca–S": 2.84, "Na–S": 2.88}, "neighbours": {"Na1": "6 S (2 at 2.88 and 4 at 2.97 Å) [NaS₆ octahedron, angles 86 to 94°]", "Na2": "6 S (2 at 2.90, 2 at 2.93 and 2 at 2.98 Å) [NaS₆ octahedron, angles 85 to 95°]", "Ca": "6 S at 2.84 Å [CaS₆ octahedron, angles 85 to 95°]", "Pu": "6 S (2 at 2.74, 2 at 2.75 and 2 at 2.77 Å) [PuS₆ octahedron, angles 85 to 93°]", "S1": "2 Pu at 2.77 Å, 1 Ca at 2.84 Å and 3 Na (1 at 2.88 and 2 at 2.93 Å)", "S2": "2 Pu at 2.74 and 2.75 Å, 1 Ca at 2.84 Å and 3 Na (1 at 2.90, 1 at 2.97 and 1 at 2.98 Å)"}, "shortest_distances_of_other_pairs_Å": {"Na–Na": 3.97}, "lowest_mixture_of_other_formulas": [{"formula": "Na2PuS3", "space_group": "C2/m", "share_of_atoms": 0.5, "formation_energy_eV_per_atom": -1.695, "structure_is_by_analogy": true}, {"formula": "NaPuS2", "space_group": "R-3m", "share_of_atoms": 0.333, "formation_energy_eV_per_atom": -1.938, "structure_is_by_analogy": true}, {"formula": "CaS", "space_group": "Fm-3m", "share_of_atoms": 0.167, "formation_energy_eV_per_atom": -2.461, "structure_is_from": "the Materials Project"}], "energy_above_that_mixture_meV_per_atom": -12}, "notes_on_the_results": {"notes": ["Through its 6 S, each Na shares edges with 6 Na, 2 Ca and 4 Pu, and corners with 2 Ca and 4 Pu. Through its 6 S, Ca shares edges with 6 Na and 6 Pu, and corners with 6 Na. Through its 6 S, Pu shares edges with 6 Na, 3 Ca and 3 Pu, and corners with 6 Na.", "The magnetic order is undecided, since the lowest states are too close to rank with confidence.", "Any gap is under 0.05 eV. Its Fermi level lies less than 0.1 eV above a gap of about 0.6 eV, with 1 electron between them for every 12 atoms. r²SCAN puts the filled 5f levels of plutonium too high and the empty ones too low, which can close a gap, and then makes its magnetic order unreliable."]}, "run_times": {"relaxation_and_ground_state": ["The learned potential PET-OMat, first guess at the structure, which DFT may not use (12 atoms): 16 s on 4 vCPUs (Intel Xeon).", "r²SCAN single point (12 atoms, 36 k-points, spin-polarised): 84 s on 4 vCPUs (Intel Xeon).", "r²SCAN single point, 21 runs (spin-polarised): from 18 s (12 atoms, 180 k-points, light settings) to 4.0 min (48 atoms, 36 k-points, light settings) on 16 vCPUs, summing to 24 min.", "r²SCAN single point (48 atoms, 72 k-points, spin-polarised): 42 min on 32 vCPUs (Intel Xeon).", "r²SCAN relaxation, 4 runs (spin-polarised): from 3.3 min (24 atoms, 75 k-points, 5 steps) to 24 min (48 atoms, 24 k-points, 5 steps) on 16 vCPUs (Intel Xeon), summing to 38 min.", "r²SCAN single point with band energies, 2 runs (12 atoms, 288 k-points, spin-polarised): 37 s (bands at 31 k-points) and 2.7 min (bands at 230 k-points) on 16 vCPUs.", "r²SCAN single point with density of states (12 atoms, 80 k-points, 640-point k-mesh for the density of states, spin-polarised): 22 s on 16 vCPUs (AMD EPYC).", "r²SCAN+SOC single point with density of states (12 atoms, 80 k-points, 640-point k-mesh for the density of states): 9.6 min on 16 vCPUs (Intel Xeon).", "Together these used 43 vCPU-hours."]}}